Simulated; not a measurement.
{"formula": "AgZn5Al2", "space_group": "Pbam", "property": "plasma frequency and Fermi velocity", "method": {"name": "r²SCAN", "program": "The DFT code and BoltzTraP2 26.3.1", "known_error": "In our tests on 28 metals, its plasma frequencies missed the measured ones by 13% in the median and were mostly too high, most of all in the magnets Fe and FeSn, at 1.7 and 2.6 times the measured."}, "notes": ["BoltzTraP2 interpolated the bands from 6936 irreducible k-points. The sums over the Fermi surface are at 300 K, without spin–orbit coupling. The plasma frequency is Drude's, unscreened. All electrons are taken to have one mean free path λ, which isn't calculated. Correlations that make electrons heavier are left out."], "values": {"plasma_frequency_eV": 9.33, "rms_fermi_velocity_1e5_m_per_s": 13.1, "resistivity_times_mean_free_path_1e-16_ohm_m2": 7.75, "lowest_plasma_frequency_eV": 7.99, "highest_plasma_frequency_eV": 10.17, "resistivity_times_mean_free_path_along_best_axis_1e-16_ohm_m2": 6.84, "resistivity_times_mean_free_path_along_worst_axis_1e-16_ohm_m2": 9.73}, "structure": {"cell": {"a": 5.428, "b": 11.561, "c": 3.872}, "sites": [["Ag", "2a", 0, 0, 0], ["Zn", "2c", 0, 0.5, 0], ["Zn", "4g", 0.0002, 0.2496, 0], ["Zn", "4h", 0.2448, 0.3713, 0.5], ["Al", "4h", 0.2469, 0.6269, 0.5]], "relaxed_in": "r²SCAN", "starting_structure": "a calculated one from the Alexandria database"}, "ground_state": {"method": "r²SCAN", "program": "dft", "energy_above_hull_meV_per_atom": 62, "magnetic_order": "none"}, "notes_on_the_results": {"notes": ["The plasma frequency is 10.17 eV along b, 9.69 along c and 7.99 along a, with a root mean square of 9.33. On their own k-mesh, these sums have 0.29 states per eV and atom at the Fermi level.", "The resistivity times λ is 6.84 × 10⁻¹⁶ Ω m² along b, 7.24 along c and 9.73 along a, with a harmonic mean of 7.75."]}, "run_times": {"this_property": ["r²SCAN single point with band energies, 27 runs (16 atoms, 210 k-points): from 11 s (bands at 70 k-points) to 29 s (bands at 578 k-points) on 16 vCPUs (AMD EPYC), summing to 11 min.", "BoltzTraP2, band interpolation and Boltzmann transport, 5 runs (16 atoms, 14 bands): from 15 s (165 irreducible k-points) to 59 s (2,550 irreducible k-points) on 4 vCPUs (AMD EPYC), summing to 2.3 min.", "BoltzTraP2, band interpolation and Boltzmann transport (16 atoms, 14 bands, 6,936 irreducible k-points): 3.0 min on 32 vCPUs (Intel Xeon).", "Together these used 4.6 vCPU-hours."]}}